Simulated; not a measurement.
{"formula": "BeAl2SiN4", "space_group": "I-42m", "property": "orbital make-up of the electronic states", "method": {"name": "r²SCAN, with Löwdin's projections of the states", "program": "our DFT code", "known_error": "In our tests on 61 crystals, our DFT code and VASP agreed within 0.05 eV on a centre and 1 point on a share nine times in ten, but another choice of orbitals often changes a share by 10 to 60% of itself, and typically moves a centre by 0.1 eV, or by 0.3 for an early metal's d and 0.7 for a metal's p."}, "notes": ["Our DFT code projects the states on free atoms' orbitals, made orthogonal by Löwdin's method, and our own script averages over energy, so counts and shares are approximate.", "A shell's centre is the mean energy of the middle 80% of its filled states, over all its element's atoms, and its marks are the means around their 10% and 90% points. Its count includes its share of the bonds, so a formally empty shell has one too.", "What a shell has below the lowest energy that is counted, as in the 2s bands of N, O and F, is left out, so its count can be short.", "Energies are from the valence-band top, and states are counted down to −12 eV. A shell may have gaps between its marks, so its centre is a mean and needn't be a level. Weight in a distant band can pull a mark far out, and the centre too.", "The shares of the highest filled and the lowest empty state are means over any states that are degenerate with them. Those within 0.3 eV can differ, since a flatter band nearby can outweigh that state.", "The remaining notes are on the crystal's structure and ground state.", "The gap in r²SCAN is typically 20 to 30% too narrow, by our tests."], "caution": "Some of these results are doubtful; see the notes after them.", "values": {"filled_shells": {"Al 3p": {"electrons_per_atom": 0.8, "centre_eV": -2.96, "lower_mark_eV": -5.8, "upper_mark_eV": -0.8}, "Si 3p": {"electrons_per_atom": 1.1, "centre_eV": -3.74, "lower_mark_eV": -5.5, "upper_mark_eV": -1.7}, "N 2p": {"electrons_per_atom": 4.5, "centre_eV": -2.4, "lower_mark_eV": -5.4, "upper_mark_eV": -0.4}}, "shares_within_0.3_eV_of_the_valence_band_top_percent": {"N 2p": 92, "Al 3p": 3, "the rest": 5}, "shares_within_0.3_eV_of_the_conduction_band_bottom_percent": {"Al 3p": 31, "Si 3p": 17, "N 2p": 3, "the rest": 49}, "shares_of_the_highest_filled_state_percent": {"N 2p": 95, "Al 3p": 1, "the rest": 4}, "shares_of_the_lowest_empty_state_percent": {"Al 3p": 29, "Si 3p": 19, "N 2p": 1, "the rest": 52}}, "structure": {"cell": {"a": 4.22, "c": 8.446}, "sites": [["Be", "2a", 0, 0, 0], ["Al", "4d", 0, 0.5, 0.25], ["Si", "2b", 0, 0, 0.5], ["N", "8i", 0.2435, 0.2435, 0.3831]], "relaxed_in": "r²SCAN", "starting_structure": "a calculated one from the Alexandria database"}, "ground_state": {"method": "r²SCAN", "program": "our DFT code", "energy_above_hull_meV_per_atom": 50, "magnetic_order": "none"}, "notes_on_the_results": {"notes": ["The rest of the states lies in shells that aren't named, such as most elements' outer s, or in no orbital, as between the atoms. At the conduction-band bottom it is so large that the named shells are a poor description."]}, "run_times": {"this_property": ["Our DFT code, r²SCAN single point with density of states (8 atoms, 7×7×7 k-mesh, 15×15×15 k-mesh for the density of states): 7 s on 16 vCPUs (AMD EPYC)."]}}